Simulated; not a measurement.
{"formula": "NbWB2", "space_group": "Pmc2_1", "property": "plasma frequency and Fermi velocity", "method": {"name": "r²SCAN", "program": "The DFT code and BoltzTraP2 26.3.1", "known_error": "In our tests on 28 metals, its plasma frequencies missed the measured ones by 13% in the median and were mostly too high, most of all in the magnets Fe and FeSn, at 1.7 and 2.6 times the measured."}, "notes": ["BoltzTraP2 interpolated the bands from 390 irreducible k-points. The sums over the Fermi surface are at 300 K, without spin–orbit coupling. The plasma frequency is Drude's, unscreened. All electrons are taken to have one mean free path λ, which isn't calculated. Correlations that make electrons heavier are left out."], "caution": "The crystal's structure or ground state is in some doubt; see the notes after the results.", "structure": {"cell": {"a": 3.132, "b": 4.606, "c": 6.014}, "sites": [["Nb", "2a", 0, 0.1282, 0], ["W", "2b", 0.5, 0.3708, 0.3506], ["B", "2a", 0, 0.3577, 0.6397], ["B", "2b", 0.5, 0.1554, 0.7065]], "relaxed_in": "r²SCAN", "starting_structure": "a calculated one from the Alexandria database"}, "values": {"plasma_frequency_eV": 5.68, "rms_fermi_velocity_1e5_m_per_s": 5.85, "resistivity_times_mean_free_path_1e-16_ohm_m2": 10.2, "lowest_plasma_frequency_eV": 5.25, "highest_plasma_frequency_eV": 6.24, "resistivity_times_mean_free_path_along_best_axis_1e-16_ohm_m2": 9.04, "resistivity_times_mean_free_path_along_worst_axis_1e-16_ohm_m2": 11.2}, "ground_state": {"method": "r²SCAN", "program": "dft", "energy_above_hull_meV_per_atom": 10, "magnetic_order": "none"}, "notes_on_the_results": {"notes": ["The plasma frequency is 6.24 eV along b, 5.51 along c and 5.25 along a, with a root mean square of 5.68. On their own k-mesh, these sums have 0.39 states per eV and atom at the Fermi level.", "The resistivity times λ is 9.04 × 10⁻¹⁶ Ω m² along b, 10.6 along a and 11.2 along c, with a harmonic mean of 10.2.", "The remaining notes are on the crystal's structure and ground state.", "The crystal lies 10 meV per atom above another structure of this formula, one from the Materials Project in space group Amm2."]}, "run_times": {"this_property": ["r²SCAN single point with band energies (8 atoms, 540 k-points, bands at 160 k-points): 17 s on 4 vCPUs (AMD EPYC).", "r²SCAN single point with band energies, 2 runs (8 atoms, 540 k-points): 8 s (bands at 390 k-points) and 9 s (bands at 320 k-points) on 16 vCPUs (AMD EPYC).", "BoltzTraP2, band interpolation and Boltzmann transport, 2 runs (8 atoms, 6 bands): 15 s (160 irreducible k-points) and 16 s (390 irreducible k-points) on 4 vCPUs (AMD EPYC).", "Together these used 7.7 vCPU-minutes."]}}